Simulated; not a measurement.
{"formula": "Y6RuSn2", "space_group": "P-62m", "property": "Bader charges", "method": {"name": "r²SCAN, with Bader's analysis of the density", "program": "our DFT code", "known_error": "In our tests on over 100 crystals, our DFT code's and VASP's mean charges of an element differed by 0.01 e in the median, and by about 0.3 e at most, in perchlorates, where our DFT code's match a calculation with all the electrons."}, "notes": ["Sites are numbered by element in the order of the structure's list, and are given only where an element's atoms differ by 0.05 e or more.", "A Bader charge is not an oxidation state: in a salt it's usually smaller, and in an alloy it also counts how the atoms share the space.", "Our own script averages the atoms' charges, and gives any maximum of the density on a bond between two like atoms of a non-metal or metalloid to those atoms.", "Electrons between the atoms, as in an electride, count as an atom's unless the density has a maximum there.", "The values leave out spin–orbit coupling."], "caution": "The crystal's structure or ground state is in some doubt; see the notes after the results.", "structure": {"cell": {"a": 8.161, "c": 4.317}, "sites": [["Y", "3f", 0.4027, 0, 0], ["Y", "3g", 0.76, 0, 0.5], ["Ru", "1a", 0, 0, 0], ["Sn", "2d", "1/3", "2/3", 0.5]], "relaxed_in": "r²SCAN", "starting_structure": "a calculated one from the Alexandria database"}, "values": {"mean_charges_e": {"Y": 1.38, "Ru": -3.52, "Sn": -2.38}, "charges_of_unlike_sites_e": {"Y1": 1.45, "Y2": 1.31}, "mean_basin_volumes_Å3": {"Y": 19.4, "Ru": 44.0, "Sn": 44.3}}, "ground_state": {"method": "r²SCAN", "program": "our DFT code", "energy_above_hull_meV_per_atom": 44, "magnetic_order": "ferrimagnetic", "kind_of_order_is_decided_in_this_method": false}, "notes_on_the_results": {"notes": ["The remaining notes are on the crystal's structure and ground state.", "The magnetic order is undecided, since the lowest states are too close to rank with confidence. DFT often gives a metal weak moments that the real one lacks, so this one's may not be real."]}, "run_times": {"this_property": ["Our DFT code, r²SCAN single point with Bader charges (9 atoms, 432 k-points, spin-polarised): 3.6 min on 4 vCPUs (AMD EPYC)."]}}